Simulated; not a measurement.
{"formula": "K2U2ZrS6", "space_group": "C2/m", "property": "orbital make-up of the electronic states", "method": {"name": "r²SCAN+rVV10, with Löwdin's projections of the states", "program": "our DFT code", "known_error": "In our tests on 61 crystals, our DFT code and VASP agreed within 0.05 eV on a centre and 1 point on a share nine times in ten, but another choice of orbitals often changes a share by 10 to 60% of itself, and typically moves a centre by 0.1 eV, or by 0.3 for an early metal's d and 0.7 for a metal's p."}, "notes": ["Our DFT code projects the states on free atoms' orbitals, made orthogonal by Löwdin's method, and our own script averages over energy, so counts and shares are approximate.", "A shell's centre is the mean energy of the middle 80% of its filled states, over all its element's atoms, and its marks are the means around their 10% and 90% points. Its count includes its share of the bonds, so a formally empty shell has one too.", "Energies are from the Fermi level, and states are counted down to −12 eV, or −17 for K 3p, U 6d, Zr 4d and S 3p. A shell may have gaps between its marks, so its centre is a mean and needn't be a level. Weight in a distant band can pull a mark far out, and the centre too.", "In reality the 5f states of U are much changed by spin–orbit coupling and by correlation, which are left out, so their figures are only a rough guide.", "Densities of states are of both spins, and are converged to about 5%, except beside narrow peaks and in dips. Those at the Fermi level are averaged over about 0.1 eV, so beside a steep edge they take in its tail.", "The empty d shell of K isn't projected on, though those of Ca, Sr and Ba are. So the other atoms' figures take in part of that weight, and can read up to about a fifth higher than they would beside one of those three.", "The rest of the states lies in shells that aren't named, such as most elements' outer s, or in no orbital, as between the atoms. Most metals' empty p shells aren't projected on, so their neighbours' counts and shares take in part of that weight.", "The d shell of U is wide enough to take in part of the neighbours' states, so its weight in the filled states and at the Fermi level can be too high.", "The remaining notes are on the crystal's structure and ground state.", "A partly filled 5f shell has several states in r²SCAN, and a calculation can end in one that is up to 0.1 eV per atom above the lowest, with another gap and another ranking of the magnetic orders.", "The ground state's moments on uranium are the spins alone, without the orbital moments that spin–orbit coupling brings. The real moments on uranium, and their order, may be quite different, or they may vanish.", "r²SCAN puts the filled 5f levels of uranium too high and the empty ones too low, which can close a gap, and then makes its magnetic order unreliable.", "r²SCAN+rVV10 can give a metal moments that are too large, or that the real one lacks, and can choose the wrong order."], "caution": "The crystal's structure or ground state is in some doubt; see the notes after the results.", "values": {"filled_shells": {"K 3p": {"electrons_per_atom": 6.0, "centre_eV": -15.01, "lower_mark_eV": -15.1, "upper_mark_eV": -14.7}, "U 6d": {"electrons_per_atom": 2.2, "centre_eV": null, "lower_mark_eV": null, "upper_mark_eV": -2.5}, "U 5f": {"electrons_per_atom": 3.0, "centre_eV": -0.79, "lower_mark_eV": -3.2, "upper_mark_eV": -0.2}, "Zr 4d": {"electrons_per_atom": 2.6, "centre_eV": null, "lower_mark_eV": null, "upper_mark_eV": -0.8}, "S 3p": {"electrons_per_atom": 4.7, "centre_eV": -3.86, "lower_mark_eV": -5.0, "upper_mark_eV": -2.8}}, "states_at_the_fermi_level_per_eV_per_atom": 0.13, "mean_states_per_eV_per_atom_in_ranges_from_the_fermi_level": {"−1.5 to 0 eV": 0.36, "−0.3 to 0 eV": 0.44, "0 to 0.3 eV": 0.16, "0 to 1.5 eV": 0.83}, "shares_at_the_fermi_level_percent": {"U 5f": 68, "S 3p": 12, "U 6d": 9, "Zr 4d": 8, "the rest": 3}, "states_at_the_fermi_level_per_eV_per_atom_of_its_element": {"U 6d": 0.065, "U 5f": 0.48, "Zr 4d": 0.11, "S 3p": 0.028}}, "structure": {"cell": {"a": 6.875, "b": 11.767, "c": 7.775, "beta": 107.18}, "sites": [["K", "4g", 0, 0.1696, 0], ["U", "4h", 0, 0.3343, 0.5], ["Zr", "2c", 0, 0, 0.5], ["S", "4i", 0.2448, 0, 0.2993], ["S", "8j", 0.2256, 0.1583, 0.7006]], "relaxed_in": "r²SCAN+rVV10", "starting_structure": "a calculated one from the Alexandria database"}, "ground_state": {"method": "r²SCAN+rVV10", "program": "our DFT code", "energy_above_hull_meV_per_atom": 31, "magnetic_order": "ferromagnetic", "kind_of_order_is_decided_in_this_method": false}, "notes_on_the_results": {"notes": ["Part of U 6d lies far down, among the s bands, which pull its lower mark down to −13.6 eV, and can pull its centre too, which comes out at −5.57 eV, so neither is given as a value.", "Part of Zr 4d lies far down, among the s bands, which pull its lower mark down to −9.8 eV, and can pull its centre too, which comes out at −4.20 eV, so neither is given as a value.", "Within 1.5 eV of the Fermi level the density of states, per eV and atom and averaged over about 0.1 eV, is highest (1.72) at +1.40 eV. Unaveraged, it is under 0.002, as in a gap or a very light band, from about −2.52 to −0.77 eV.", "The remaining notes are on the crystal's structure and ground state.", "The magnetic order is undecided, since an order that lay near or below parallel spins in rougher runs has no final run on this structure.", "The ground state's bands, in r²SCAN+rVV10, touch or overlap only slightly, and that functional can close a real gap."]}, "run_times": {"this_property": ["Our DFT code, r²SCAN+rVV10 single point with density of states, with its SCF unconverged (22 atoms, 90 k-points, 540-point k-mesh for the density of states, spin-polarised): 12 min on 16 vCPUs (Intel Xeon).", "Our DFT code, r²SCAN+rVV10 single point with density of states (22 atoms, 90 k-points, 540-point k-mesh for the density of states, spin-polarised): 16 min on 32 vCPUs (Intel Xeon).", "Together these used 12 vCPU-hours."]}}